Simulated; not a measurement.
{"material": "amorphous SiO₂/largely crystalline HfO₂ with an oxide layer of 50% In and 50% Zr", "family": "dipole layers between amorphous silica and largely crystalline hafnia", "design": {"dopant": "Zr", "codopant": "In", "share": 50}, "added_cations_1e14_per_cm2": {"In": 3.63, "Zr": 3.63}, "method": "Learned potentials made this structure. NEP89 quenched the two films, and PET-MAD relaxed them, and then, with every mass set to 25 u, melted the middle of the stack at 5000 K, held it at 3200 K for 4.5 ps, cooled it to 1400 K in 9 ps and then to 100 K, and relaxed it. r²SCAN at 500 eV (PAW, Γ point, dipole correction) then relaxed it for up to 12 steps, towards 0.12 eV/Å. Atoms tagged 0 stayed where the potentials put them, and those tagged 2 moved as one body. The undoped stacks' and crystalline oxides' values were calculated beforehand in the DFT code, with the same PAW files. A threshold shift is the vacuum step of a blank, which is the same stack with a layer of HfO₂, less this stack's.", "check_against_measurements": "This method missed its check: for six elements, differences between mean shifts were 0.32 V off, where 0.25 was allowed and predicting no change gives 0.44. That supports a large change's direction, and not its size. The other quantities are unchecked. No measured shift was compared for In. No measured shift was compared for Zr.", "limits": "There is no silicon channel, gate metal or fixed charge, and the layer was put at the interface by hand. The potentials have no explicit long-range electrostatics. PET-MAD's energies favour large dipoles more than r²SCAN's do, so it probably exaggerates differences between layers. The slab's free faces can set its gap. The melt's height is fixed by an assumed volume for each oxide, which the added thickness mostly repeats.", "note": "This is one small glass. Its step scatters from glass to glass by 0.6 to 1.2 V, depending on the layer, so only the mean of many is a prediction. A state's shares are as the DFT code divides it among the atoms, and another division would give other shares.", "zero_of_the_shifts": "The blank only adds HfO₂ to HfO₂, which should shift nothing, yet its vacuum step lies 0.26 ± 0.05 V from that of the stack with no layer, for an unknown cause. So the zero of these shifts is unsure by about that much, and those from the blank were mostly more negative than the measured ones. This layer's mean shift is negative from the blank and positive from the stack with no layer, so the calculation doesn't show which way it moves a threshold.", "threshold_shift_of_all_cells_V": {"mean": -0.121, "standard_error": 0.066, "cells": 128, "mean_from_the_stack_with_no_layer": 0.144}, "r2SCAN": {"vacuum_step_hafnia_less_silica_eV": -1.317, "slab_gap_eV": 3.485, "highest_filled_state_shares": {"O": 0.95, "Si": 0.03, "Hf": 0.0, "In": 0.01, "Zr": 0.0}, "lowest_empty_state_shares": {"O": 0.51, "Si": 0.03, "Hf": 0.1, "In": 0.32, "Zr": 0.03}, "threshold_shift_V": -0.31, "largest_force_left_eV_per_angstrom": 0.112, "dopants": {"In": {"effective_coordination_number": 4.84, "oxygen_bond_angstrom": 2.14, "share_of_its_oxygens_on_Si": 0.61, "share_of_its_oxygens_on_Hf": 0.33}, "Zr": {"effective_coordination_number": 4.76, "oxygen_bond_angstrom": 2.052, "share_of_its_oxygens_on_Si": 0.29, "share_of_its_oxygens_on_Hf": 0.53}}, "Si_O_Si_bridges": 41, "oxygens_on_one_Si": 14, "O_O_bonds": 0}, "structure_from_the_learned_potentials": {"cell_angstrom": [10.5, 10.5, 29.0], "elements": "O O O Si O Si Si Si O O O O O O Si O Si Si O O O O O O Si O Si O O Si Si Si O Si O O O Si Si O O O O O O O O Si O O O Si O Si O O O O O O Si O Si O Si O Si O Si O Si O O O O O O O Hf O O O O O O Hf Hf Hf O Hf O Hf O O Hf O O O O O O O O O O Hf O O Hf O O O O Hf O Hf Hf O O O O Hf O Hf O O Hf O O O Hf Hf O O Hf Hf Hf Hf O Hf Hf O O Hf O O O O O O O In Zr In In O O O O O In Zr Zr O Zr O", "tags": "1010001111111110011110001100010101011111001110111010111000000010011100001121121121221222111112221212112112221122111122222121122111112122222122211111111111111111111111", "positions_angstrom": [[4.358, 3.949, 13.827], [4.009, 0.845, 5.741], [8.089, 5.795, 12.931], [4.506, 9.771, 5.856], [3.148, 3.468, 6.209], [2.521, 4.906, 6.805], [3.031, 4.952, 9.766], [9.081, 2.975, 9.254], [3.509, 0.666, 10.624], [1.538, 4.936, 10.353], [4.771, 7.372, 16.102], [6.091, 9.831, 15.596], [5.028, 9.926, 12.311], [7.546, 8.282, 12.149], [4.445, 2.373, 14.107], [4.399, 2.02, 8.101], [7.486, 9.611, 6.048], [4.902, 2.947, 9.402], [5.698, 4.434, 9.174], [1.598, 10.434, 12.16], [7.274, 0.3, 11.401], [7.993, 0.663, 5.906], [10.472, 0.589, 6.291], [8.596, 8.468, 5.633], [5.107, 0.249, 10.934], [5.744, 6.954, 13.533], [9.773, 7.464, 6.189], [3.448, 8.718, 5.145], [9.188, 4.302, 8.319], [2.579, 1.186, 11.845], [3.411, 1.947, 6.804], [6.937, 6.81, 12.397], [0.634, 7.739, 5.3], [0.78, 3.664, 11.072], [2.069, 1.305, 7.462], [5.609, 1.932, 10.541], [0.672, 8.375, 13.301], [8.209, 9.498, 11.307], [0.534, 9.227, 11.93], [8.032, 3.173, 10.425], [2.666, 6.396, 6.097], [0.243, 10.16, 8.686], [8.648, 8.917, 9.819], [3.548, 3.461, 10.12], [10.318, 4.417, 12.142], [9.349, 5.873, 6.116], [5.658, 9.839, 9.731], [7.601, 9.591, 16.018], [0.563, 8.38, 10.503], [8.902, 1.745, 8.185], [6.511, 6.184, 10.974], [9.834, 4.478, 6.83], [3.999, 6.093, 10.369], [9.215, 4.685, 13.281], [0.042, 2.802, 9.936], [1.863, 9.152, 6.985], [10.144, 7.732, 7.766], [6.03, 9.548, 5.275], [9.42, 3.087, 6.025], [0.948, 4.583, 6.979], [9.185, 1.55, 6.584], [3.348, 5.159, 8.162], [5.509, 6.046, 9.725], [7.209, 9.273, 7.61], [2.166, 7.961, 5.871], [3.761, 1.973, 15.544], [10.137, 8.723, 9.151], [1.069, 3.818, 16.544], [1.078, 0.036, 7.346], [4.611, 9.432, 7.454], [5.838, 8.989, 8.408], [5.655, 7.423, 8.797], [9.86, 5.264, 14.662], [0.196, 9.605, 18.311], [1.785, 4.288, 23.803], [0.687, 0.8, 20.327], [8.756, 2.733, 17.194], [4.224, 0.779, 23.852], [9.522, 0.72, 17.542], [9.381, 5.869, 17.366], [1.82, 2.541, 21.846], [0.65, 7.746, 16.353], [1.784, 0.788, 23.799], [7.037, 7.782, 23.803], [8.413, 0.905, 19.322], [5.662, 4.282, 22.329], [0.414, 4.285, 22.327], [8.33, 6.031, 23.427], [2.999, 4.249, 19.978], [7.259, 2.546, 19.713], [2.748, 0.105, 17.75], [2.393, 6.259, 19.793], [3.073, 9.284, 14.794], [4.227, 4.281, 23.853], [5.661, 0.78, 22.33], [9.475, 0.784, 23.855], [0.534, 2.082, 18.202], [1.822, 9.533, 21.845], [9.592, 9.972, 12.004], [9.478, 4.283, 23.853], [0.806, 7.776, 20.125], [3.224, 2.517, 18.228], [9.793, 2.536, 22.037], [5.568, 9.604, 18.347], [6.622, 6.479, 17.911], [8.328, 9.531, 23.428], [9.798, 9.536, 22.039], [4.545, 2.531, 22.04], [7.198, 9.533, 19.607], [3.256, 0.76, 20.164], [7.072, 6.033, 21.844], [9.796, 6.033, 22.034], [4.226, 6.074, 18.974], [4.512, 4.113, 18.581], [8.388, 4.276, 19.416], [10.107, 4.052, 18.192], [8.327, 2.533, 23.43], [4.547, 9.53, 22.037], [7.073, 9.527, 21.846], [7.036, 4.285, 23.8], [1.786, 7.782, 23.797], [4.487, 0.813, 18.63], [1.823, 6.03, 21.841], [10.266, 7.608, 18.32], [1.148, 5.95, 18.253], [4.547, 6.031, 22.037], [0.411, 0.786, 22.33], [5.825, 2.44, 18.287], [6.004, 0.749, 20.218], [5.964, 4.315, 20.158], [1.843, 9.749, 19.605], [1.849, 2.463, 19.83], [9.478, 7.781, 23.85], [4.222, 4.623, 16.738], [0.414, 7.782, 22.325], [5.665, 7.78, 22.33], [3.078, 6.03, 23.425], [3.077, 2.532, 23.428], [4.227, 7.78, 23.854], [7.342, 6.091, 19.722], [3.078, 9.529, 23.427], [7.07, 2.531, 21.847], [7.034, 0.782, 23.8], [4.897, 7.69, 18.016], [6.705, 4.696, 15.463], [6.065, 7.797, 20.151], [2.576, 5.978, 14.839], [0.658, 0.542, 15.909], [3.129, 8.187, 19.151], [8.075, 9.509, 17.646], [8.228, 8.208, 15.439], [7.547, 2.724, 15.408], [1.242, 9.192, 15.034], [7.276, 2.241, 12.05], [7.804, 6.297, 16.021], [6.073, 1.999, 13.98], [8.39, 0.546, 15.77], [8.607, 7.69, 19.55], [0.444, 4.001, 20.067], [3.572, 1.503, 13.079], [4.987, 8.943, 14.117], [4.59, 5.528, 15.046], [2.068, 1.856, 16.578], [8.491, 3.216, 13.544], [0.983, 5.722, 15.817], [1.694, 2.548, 11.79]]}, "structure_after_r2SCAN": {"cell_angstrom": [10.5, 10.5, 29.0], "elements": "O O O Si O Si Si Si O O O O O O Si O Si Si O O O O O O Si O Si O O Si Si Si O Si O O O Si Si O O O O O O O O Si O O O Si O Si O O O O O O Si O Si O Si O Si O Si O Si O O O O O O O Hf O O O O O O Hf Hf Hf O Hf O Hf O O Hf O O O O O O O O O O Hf O O Hf O O O O Hf O Hf Hf O O O O Hf O Hf O O Hf O O O Hf Hf O O Hf Hf Hf Hf O Hf Hf O O Hf O O O O O O O In Zr In In O O O O O In Zr Zr O Zr O", "tags": "1010001111111110011110001100010101011111001110111010111000000010011100001121121121221222111112221212112112221122111122222121122111112122222122211111111111111111111111", "positions_angstrom": [[4.66, 3.79, 13.502], [4.009, 0.845, 5.741], [8.263, 5.837, 12.768], [4.506, 9.771, 5.856], [3.148, 3.468, 6.209], [2.521, 4.906, 6.805], [3.127, 4.927, 9.772], [9.09, 2.978, 9.241], [3.452, 0.63, 10.659], [1.63, 4.885, 10.323], [5.159, 7.38, 15.626], [6.493, 9.905, 15.238], [5.331, 10.237, 12.28], [7.473, 8.321, 11.98], [4.76, 2.243, 13.909], [4.399, 2.02, 8.101], [7.486, 9.611, 6.048], [4.966, 2.938, 9.351], [5.739, 4.4, 9.032], [1.653, 10.303, 12.285], [7.876, 0.364, 11.187], [7.993, 0.663, 5.906], [10.472, 0.589, 6.291], [8.596, 8.468, 5.633], [5.062, 0.319, 10.833], [5.83, 6.86, 13.146], [9.773, 7.464, 6.189], [3.448, 8.718, 5.145], [9.188, 4.302, 8.319], [2.562, 1.125, 11.917], [3.411, 1.947, 6.804], [7.098, 6.765, 12.133], [0.634, 7.739, 5.3], [0.848, 3.629, 11.026], [2.069, 1.305, 7.462], [5.663, 1.878, 10.453], [1.206, 7.978, 13.05], [8.442, 9.405, 11.265], [0.79, 8.924, 11.834], [8.032, 3.239, 10.39], [2.666, 6.396, 6.097], [0.243, 10.16, 8.686], [8.818, 8.742, 9.819], [3.651, 3.442, 10.139], [10.467, 4.444, 12.102], [9.349, 5.873, 6.116], [5.679, 9.844, 9.732], [8.021, 9.612, 15.567], [0.838, 8.3, 10.321], [8.902, 1.745, 8.185], [6.771, 6.08, 10.722], [9.834, 4.478, 6.83], [4.142, 6.026, 10.381], [9.329, 4.683, 13.196], [0.054, 2.791, 9.917], [1.863, 9.152, 6.985], [10.144, 7.732, 7.766], [6.03, 9.548, 5.275], [9.42, 3.087, 6.025], [0.948, 4.583, 6.979], [9.185, 1.55, 6.584], [3.348, 5.159, 8.162], [5.603, 5.995, 9.627], [7.209, 9.273, 7.61], [2.166, 7.961, 5.871], [4.428, 1.86, 15.448], [10.262, 8.674, 9.107], [1.415, 3.835, 15.868], [1.078, 0.036, 7.346], [4.611, 9.432, 7.454], [5.838, 8.989, 8.408], [5.655, 7.423, 8.797], [9.965, 5.354, 14.552], [0.688, 9.668, 17.774], [2.361, 4.322, 23.182], [1.237, 0.838, 19.708], [9.085, 2.771, 17.007], [4.8, 0.813, 23.232], [10.019, 0.747, 17.077], [9.523, 5.98, 17.291], [2.396, 2.576, 21.226], [0.938, 7.766, 15.846], [2.36, 0.822, 23.179], [7.612, 7.817, 23.183], [8.936, 0.836, 18.833], [6.237, 4.316, 21.709], [0.989, 4.319, 21.707], [8.905, 6.066, 22.807], [3.604, 4.225, 19.447], [7.82, 2.573, 19.013], [3.155, 0.157, 17.179], [2.791, 6.16, 19.15], [3.44, 9.294, 14.526], [4.802, 4.315, 23.233], [6.237, 0.815, 21.71], [10.05, 0.818, 23.235], [1.031, 2.192, 17.66], [2.398, 9.567, 21.225], [9.802, 9.454, 12.137], [10.053, 4.317, 23.232], [1.278, 7.738, 19.529], [3.706, 2.593, 17.655], [10.368, 2.57, 21.417], [6.026, 9.625, 17.818], [6.998, 6.464, 17.396], [8.904, 9.565, 22.808], [10.374, 9.57, 21.419], [5.12, 2.565, 21.419], [7.678, 9.558, 19.068], [3.825, 0.789, 19.483], [7.647, 6.068, 21.224], [10.372, 6.068, 21.413], [4.674, 6.088, 18.497], [5.018, 4.175, 17.984], [9.026, 4.264, 19.128], [10.577, 4.162, 17.746], [8.902, 2.567, 22.81], [5.122, 9.564, 21.417], [7.648, 9.562, 21.226], [7.612, 4.319, 23.18], [2.362, 7.816, 23.176], [4.992, 0.873, 17.85], [2.398, 6.064, 21.22], [10.653, 7.716, 17.833], [1.533, 5.933, 17.545], [5.122, 6.065, 21.416], [0.986, 0.821, 21.709], [6.402, 2.496, 17.452], [6.496, 0.9, 19.543], [6.535, 4.303, 19.474], [2.402, 9.794, 18.984], [2.43, 2.471, 19.238], [10.054, 7.815, 23.229], [4.271, 4.761, 16.282], [0.989, 7.816, 21.704], [6.24, 7.814, 21.71], [3.653, 6.064, 22.805], [3.652, 2.567, 22.808], [4.802, 7.814, 23.233], [7.974, 6.108, 19.095], [3.653, 9.564, 22.807], [7.646, 2.566, 21.227], [7.609, 0.816, 23.18], [5.331, 7.712, 17.555], [6.919, 4.716, 15.195], [6.547, 7.805, 19.56], [2.939, 5.988, 14.189], [1.034, 0.643, 15.422], [3.51, 8.139, 18.492], [8.626, 9.41, 17.132], [8.512, 8.228, 14.875], [7.634, 2.694, 15.339], [1.615, 9.261, 14.595], [7.479, 2.155, 11.978], [8.179, 6.318, 15.583], [6.355, 1.88, 13.729], [8.746, 0.623, 15.409], [9.07, 7.848, 19.149], [1.12, 4.188, 19.484], [3.49, 1.474, 13.203], [5.345, 8.879, 13.886], [4.891, 5.487, 14.586], [2.445, 1.981, 16.015], [8.657, 3.226, 13.489], [1.43, 5.798, 15.266], [1.679, 2.465, 11.78]]}, "run_times": ["melt and quench of 2 cells with the learned potential PET-MAD, 64 runs (166 atoms): 2,356 to 4,833 s each on 4 vCPUs (AMD EPYC, Intel Xeon).", "r²SCAN relaxation, 128 runs (166 atoms): 92 to 1,070 s each on 16 vCPUs (AMD EPYC, Intel Xeon).", "HSE06 single point, 4 runs (166 atoms): 469 to 972 s each on 16 vCPUs (AMD EPYC, Intel Xeon)."]}